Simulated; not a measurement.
{"formula": "K5Ti2S6", "space_group": "C2/c", "property": "magnetic ground state among collinear orders", "method": {"name": "r²SCAN+rVV10", "program": "dft", "known_error": "On insulators without a U in our tests, it told rightly whether a magnet has a net moment or is an antiferromagnet in 124 of 135, missed measured ordered moments by 0.4 μB on average, and gave an order to 9 of 22 that really have none. Its competing phases and elements may have used any of our builds. Put on one zero, their energies agreed within 0.13 meV per atom in nine of ten, but about one magnetic run in fifty ended in another state."}, "notes": ["The moments are spins alone, and a site's is that within a sphere whose radius is about 0.4 of its atom's shortest bond.", "This is the lowest state found from 14 collinear starts.", "Without a U, the gap in r²SCAN+rVV10 of a compound with moments on an open d shell can be several times too narrow."], "caution": "Some of these results are doubtful; see the notes after them.", "values": {"magnetic_order": "ferromagnetic", "kind_of_order_is_decided_in_this_method": false, "net_moment_μB_per_formula_unit": 1.0, "magnetisation_T": 0.03, "site_moments_μB": {"Ti": 0.36}}, "structure": {"cell": {"a": 12.422, "b": 7.809, "c": 16.488, "beta": 102.04}, "sites": [["K", "4e", 0, 0.1374, 0.25], ["K", "8f", 0.0547, 0.2392, 0.999], ["K", "8f", 0.1597, 0.393, 0.7268], ["Ti", "8f", 0.227, 0.3675, 0.4283], ["S", "8f", 0.0573, 0.4608, 0.3724], ["S", "8f", 0.1432, 0.038, 0.6391], ["S", "8f", 0.2229, 0.0659, 0.4303]], "relaxed_in": "r²SCAN+rVV10", "starting_structure": "a calculated one from the Alexandria database"}, "ground_state": {"method": "r²SCAN+rVV10", "program": "dft", "energy_above_hull_meV_per_atom": 13}, "notes_on_the_results": {"notes": ["The lowest orders that were compared lie within 1 meV per magnetic atom of each other, so in this method the crystal would order only below about 10 K, if at all, unless other pairs of spins couple more strongly.", "The magnetic order is undecided, since the lowest states are too close to rank with confidence. One of them has opposed spins and no net moment, and the values are for another."]}}